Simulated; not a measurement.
{"formula": "C6O3N6", "space_group": "P2_1", "property": "Bader charges", "method": {"name": "r²SCAN+rVV10, with Bader's analysis of the density", "program": "our DFT code", "known_error": "In our tests on over 100 crystals, our DFT code's and VASP's mean charges of an element differed by 0.01 e in the median, and by about 0.3 e at most, in perchlorates, where our DFT code's match a calculation with all the electrons."}, "notes": ["Sites are numbered by element in the order of the structure's list, and are given only where an element's atoms differ by 0.05 e or more.", "A Bader charge is not an oxidation state: in a salt it's usually smaller, and in an alloy it also counts how the atoms share the space.", "Our own script averages the atoms' charges, and gives any maximum of the density on a bond between two like atoms of a non-metal or metalloid to those atoms.", "The remaining notes are on the crystal's structure and ground state.", "In a crystal of molecules, the gap in r²SCAN+rVV10 was typically 35 to 45% narrower than by G₀W₀ in our tests."], "values": {"mean_charges_e": {"C": 0.97, "O": -0.48, "N": -0.73}, "charges_of_unlike_sites_e": {"C1": 1.03, "C2": 1.28, "C3": 0.71, "C4": 0.6, "C5": 1.02, "C6": 1.2, "O1": -0.75, "O2": -0.31, "O3": -0.39, "N1": -1.17, "N2": -1.19, "N3": -1.16, "N4": -0.46, "N5": -0.47, "N6": 0.05}, "mean_basin_volumes_Å3": {"C": 8.0, "O": 14.0, "N": 16.3}}, "structure": {"cell": {"a": 5.829, "b": 7.483, "c": 9.028, "beta": 107.65}, "sites": [["C", "2a", 0.018, 0, 0.3911], ["C", "2a", 0.0826, 0.7105, 0.9309], ["C", "2a", 0.1374, 0.2011, 0.196], ["C", "2a", 0.1721, 0.109, 0.3382], ["C", "2a", 0.3387, 0.1188, 0.848], ["C", "2a", 0.4235, 0.6833, 0.0842], ["O", "2a", 0.0989, 0.8251, 0.0479], ["O", "2a", 0.5051, 0.2496, 0.3253], ["O", "2a", 0.4769, 0.5997, 0.4479], ["N", "2a", 0.108, 0.4068, 0.5672], ["N", "2a", 0.1474, 0.0608, 0.7983], ["N", "2a", 0.2771, 0.6187, 0.9463], ["N", "2a", 0.3343, 0.2819, 0.1915], ["N", "2a", 0.3284, 0.8072, 0.1503], ["N", "2a", 0.4001, 0.1382, 0.4247]], "relaxed_in": "r²SCAN+rVV10", "starting_structure": "a measured one from the Crystallography Open Database"}, "ground_state": {"method": "r²SCAN+rVV10", "program": "our DFT code", "energy_above_hull_meV_per_atom": 736, "magnetic_order": "none"}, "notes_on_the_results": {"notes": ["The remaining notes are on the crystal's structure and ground state.", "Its volume ends 7% smaller than in the measured structure from which it began. The calculation leaves out thermal and zero-point expansion."]}, "run_times": {"this_property": ["Our DFT code, r²SCAN+rVV10 single point with Bader charges (30 atoms, 120 k-points): 34 s on 16 vCPUs (Intel Xeon)."]}}